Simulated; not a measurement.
{"series": "H₂ molecules in amorphous In–Ga–Zn oxides with In:Zn = 3:1", "what_changes": "Ga's share of the cations, and the rate of cooling where the members' names differ in it", "about": "These values are gathered from the members' own records, and the series may have further members that aren't given here. A pair of members is compared in the methods that have both. The methods disagree on it if two put it in opposite orders, each by more than any stated margin, and it's otherwise too close to tell if one is within that margin. Signs are counted likewise. A percentage is null where the mean size is within the margin. Agreement between methods doesn't show that they're right.", "quantities": [{"quantity": "the mean over sites of the formation energy at charge 0, where H₂ stays whole, in eV", "methods_and_checks": ["Plane-wave PAW DFT, in periodic amorphous cells of about 72 metal atoms that a learned potential quenched and r²SCAN relaxed. r²SCAN found the structures, and the hybrids are single points there. DD-PBE0 has 1/ε∞ of exact exchange, and HISS is a double range-separated hybrid. \"HSE06, relaxed\" is no single point, but has each structure converged again in HSE06. At each charge DFT relaxed starting structures about the site, and for a full shell that stayed there a learned potential proposed more. The lowest form at the site was taken, which needn't be the lowest in the cell. Where hops were searched, it then settled, step by step, into any lower minimum that it reaches with its electrons kept, either over less than 0.2 eV or, if that minimum is no hop away, by a way no higher than its lowest hop. Values are for the settled form unless they say otherwise. Only intact H₂ was searched, and a split pair may lie lower. Its turning is treated as a harmonic vibration, which is crude in a wide void. A formation energy has the Fermi level at the conduction edge, counts O from ½O₂ and H from ½H₂ at rest, and has Kumagai and Oba's correction for a charge's images. A level (q/q′) is the Fermi level at which those charges tie. Levels are counted from the same method's conduction edge in the perfect cell, with its atoms at rest, so a negative one is in the gap and a positive one in the band. A site that has no such form, as one that traps nothing, has no value. Two sites of a cell that give the same values, as where they lead to one form, count once. The methods share their sites, so they can agree on a difference that is only the sites' scatter, and the margin is only about one standard error of a difference. From each method's conduction edge, 29 levels lay on average 0.57 eV higher in r²SCAN than in the RPA with G₀W₀'s edge, and 0.40 higher in HSE06 (19 and 14% of G₀W₀'s gap). DD-PBE0's and HISS's differed from the RPA's by 2 and 5% of it (root mean squares), though their gaps are 17% wider. In a larger sample r²SCAN's offset from the RPA was about 60% greater in Ga₂O₃ than in In-rich films, and HSE06's 35% (from seven and eight levels), so both probably understate a fall in levels with Ga. Shallow forms may ionise in a larger cell, and are commonest in films with little Ga. We found no measured energy of H₂ in such a film, so that is unchecked. In crystalline ZnO, r²SCAN's harmonic H–H stretch was 1.4% under the one that measured lines imply."], "members": [{"member": "In:Ga:Zn = 3:1:1, cooled at 10 K/ps", "note": "Over 8 of 8 sites, with a standard error of about 0.03.", "r²SCAN": 0.11, "HSE06": 0.21, "DD-PBE0": 0.2, "HISS": 0.16, "HSE06, relaxed": 0.21}, {"member": "In:Ga:Zn = 3:2:1, cooled at 10 K/ps", "note": "Over 8 of 8 sites, with a standard error of about 0.04.", "r²SCAN": 0.18, "HSE06": 0.28, "DD-PBE0": 0.27, "HISS": 0.22, "HSE06, relaxed": 0.29}], "agreement": {"margin": 0.06, "all methods": {"on_each_member's_sign": {"agree": 2, "disagree": 0}, "on_each_pair's_order": {"agree": 0, "disagree": 0, "too_close_to_tell": 1}}, "HSE06 against r²SCAN": {"on_each_member's_sign": {"agree": 2, "disagree": 0}, "on_each_pair's_order": {"agree": 1, "disagree": 0}, "mean_difference": 0.1, "mean_absolute_difference_as_percent_of_the_mean_size": 69.0, "mean_absolute_difference_in_changes_between_members_as_percent_of_their_mean_size": 0.0}, "DD-PBE0 against r²SCAN": {"on_each_member's_sign": {"agree": 2, "disagree": 0}, "on_each_pair's_order": {"agree": 1, "disagree": 0}, "mean_difference": 0.09, "mean_absolute_difference_as_percent_of_the_mean_size": 62.1, "mean_absolute_difference_in_changes_between_members_as_percent_of_their_mean_size": 0.0}, "HISS against r²SCAN": {"on_each_member's_sign": {"agree": 2, "disagree": 0}, "on_each_pair's_order": {"agree": 0, "disagree": 0, "too_close_to_tell": 1}, "mean_difference": 0.045, "mean_absolute_difference_as_percent_of_the_mean_size": 31.0, "mean_absolute_difference_in_changes_between_members_as_percent_of_their_mean_size": 14.3}, "HSE06, relaxed against r²SCAN": {"on_each_member's_sign": {"agree": 2, "disagree": 0}, "on_each_pair's_order": {"agree": 1, "disagree": 0}, "mean_difference": 0.105, "mean_absolute_difference_as_percent_of_the_mean_size": 72.4, "mean_absolute_difference_in_changes_between_members_as_percent_of_their_mean_size": 14.3}}}, {"quantity": "the mean over sites of the barrier of the lowest hop found at charge 0 (from H₂ to one H on metal and a hydroxyl), in eV", "methods_and_checks": ["Plane-wave PAW DFT, in periodic amorphous cells of about 72 metal atoms that a learned potential quenched and r²SCAN relaxed. r²SCAN found the structures, and the hybrids are single points there. DD-PBE0 has 1/ε∞ of exact exchange, and HISS is a double range-separated hybrid. \"HSE06, relaxed\" is no single point, but has each structure converged again in HSE06. At each charge DFT relaxed starting structures about the site, and for a full shell that stayed there a learned potential proposed more. The lowest form at the site was taken, which needn't be the lowest in the cell. Where hops were searched, it then settled, step by step, into any lower minimum that it reaches with its electrons kept, either over less than 0.2 eV or, if that minimum is no hop away, by a way no higher than its lowest hop. Values are for the settled form unless they say otherwise. Only intact H₂ was searched, and a split pair may lie lower. Its turning is treated as a harmonic vibration, which is crude in a wide void. A hop moves an O or H by over 1.5 Å to another site, or changes what an H is bonded to. It keeps any trapped electrons at every minimum and saddle on its way, and in r²SCAN has a barrier back of at least 0.15 eV. Its barrier is r²SCAN's highest saddle over the start, with no zero-point energy or correction for images. Where it has several, those within 0.1 eV of that one were tested too, and some lower ones, as where its prefactor is large. Its rate adds the waiting time over any of them that lengthens the wait by a quarter or more in some method. An untested one may still be the slowest. A rate is along that one way, and counts no time in any minimum but the start. A hop's end may fall further. A single hop may be undone, so these aren't the activation energies of diffusion. A hop is a site's lowest of its sort in r²SCAN, even where the defect would sooner ionise. A site has no value where none of that sort was converged, and may have none where its search suggests a lower one, so those that have one needn't be typical. Nor has it one in a method in which the hop is shallow, with a filled level at its start or a counted saddle over the conduction edge or within 0.3 eV of it. Two sites of a cell that give the same values, as where they lead to one form, count once. The methods share their sites, so they can agree on a difference that is only the sites' scatter, and the margin is only about one standard error of a difference. Against the RPA at the same structures, 36 barriers of defects with H were on average 12% lower in r²SCAN, and 7 to 8% in HSE06 and DD-PBE0, while HISS's scattered by 12%. For 24 of bare vacancies, the root mean square difference was 5% in HSE06 and DD-PBE0, 10% in r²SCAN and 14% in HISS. Converged again in cells eight times as large, in r²SCAN at the lower cutoff, 61 barriers moved by 0.10 eV (root mean square; 12% of their mean), and most where the defect rearranges the film widely. Nine more had saddles whose filled level lay over r²SCAN's conduction edge or within 0.3 eV of it, and at least four of those ionised. Even with their electrons kept at the defect, the nine fell by 25% on average (17% in HSE06 at those structures), and two by over 75%. We found no measured barrier or rate that is known to be this defect's, so these values are unchecked. Models of films' anneals and transistors' drift that were built on like calculations have missed their tests against measurements."], "members": [{"member": "In:Ga:Zn = 3:1:1, cooled at 10 K/ps", "note": "Over 8 of 8 sites, with a standard error of about 0.07.", "r²SCAN": 0.52, "HSE06": 0.56, "DD-PBE0": 0.57, "HISS": 0.68, "HSE06, relaxed": 0.56}, {"member": "In:Ga:Zn = 3:2:1, cooled at 10 K/ps", "note": "Over 8 of 8 sites, with a standard error of about 0.06.", "r²SCAN": 0.56, "HSE06": 0.55, "DD-PBE0": 0.56, "HISS": 0.63, "HSE06, relaxed": 0.55}], "agreement": {"margin": 0.1, "all methods": {"on_each_member's_sign": {"agree": 2, "disagree": 0}, "on_each_pair's_order": {"agree": 0, "disagree": 0, "too_close_to_tell": 1}}, "HSE06 against r²SCAN": {"on_each_member's_sign": {"agree": 2, "disagree": 0}, "on_each_pair's_order": {"agree": 0, "disagree": 0, "too_close_to_tell": 1}, "mean_difference": 0.015, "mean_absolute_difference_as_percent_of_the_mean_size": 4.6, "mean_absolute_difference_in_changes_between_members_as_percent_of_their_mean_size": null}, "DD-PBE0 against r²SCAN": {"on_each_member's_sign": {"agree": 2, "disagree": 0}, "on_each_pair's_order": {"agree": 0, "disagree": 0, "too_close_to_tell": 1}, "mean_difference": 0.025, "mean_absolute_difference_as_percent_of_the_mean_size": 4.6, "mean_absolute_difference_in_changes_between_members_as_percent_of_their_mean_size": null}, "HISS against r²SCAN": {"on_each_member's_sign": {"agree": 2, "disagree": 0}, "on_each_pair's_order": {"agree": 0, "disagree": 0, "too_close_to_tell": 1}, "mean_difference": 0.115, "mean_absolute_difference_as_percent_of_the_mean_size": 21.3, "mean_absolute_difference_in_changes_between_members_as_percent_of_their_mean_size": null}, "HSE06, relaxed against r²SCAN": {"on_each_member's_sign": {"agree": 2, "disagree": 0}, "on_each_pair's_order": {"agree": 0, "disagree": 0, "too_close_to_tell": 1}, "mean_difference": 0.015, "mean_absolute_difference_as_percent_of_the_mean_size": 4.6, "mean_absolute_difference_in_changes_between_members_as_percent_of_their_mean_size": null}}}, {"quantity": "the mean over sites of log10 of the rate per second of the lowest hop found at charge 0 (from H₂ to one H on metal and a hydroxyl), at 400 °C", "methods_and_checks": ["Plane-wave PAW DFT, in periodic amorphous cells of about 72 metal atoms that a learned potential quenched and r²SCAN relaxed. r²SCAN found the structures, and the hybrids are single points there. DD-PBE0 has 1/ε∞ of exact exchange, and HISS is a double range-separated hybrid. \"HSE06, relaxed\" is no single point, but has each structure converged again in HSE06. At each charge DFT relaxed starting structures about the site, and for a full shell that stayed there a learned potential proposed more. The lowest form at the site was taken, which needn't be the lowest in the cell. Where hops were searched, it then settled, step by step, into any lower minimum that it reaches with its electrons kept, either over less than 0.2 eV or, if that minimum is no hop away, by a way no higher than its lowest hop. Values are for the settled form unless they say otherwise. Only intact H₂ was searched, and a split pair may lie lower. Its turning is treated as a harmonic vibration, which is crude in a wide void. A hop moves an O or H by over 1.5 Å to another site, or changes what an H is bonded to. It keeps any trapped electrons at every minimum and saddle on its way, and in r²SCAN has a barrier back of at least 0.15 eV. Its barrier is r²SCAN's highest saddle over the start, with no zero-point energy or correction for images. Where it has several, those within 0.1 eV of that one were tested too, and some lower ones, as where its prefactor is large. Its rate adds the waiting time over any of them that lengthens the wait by a quarter or more in some method. An untested one may still be the slowest. A rate is along that one way, and counts no time in any minimum but the start. A hop's end may fall further. A single hop may be undone, so these aren't the activation energies of diffusion. A hop is a site's lowest of its sort in r²SCAN, even where the defect would sooner ionise. A site has no value where none of that sort was converged, and may have none where its search suggests a lower one, so those that have one needn't be typical. Nor has it one in a method in which the hop is shallow, with a filled level at its start or a counted saddle over the conduction edge or within 0.3 eV of it. Rates are from harmonic transition-state theory with quantum modes and no thermal expansion, times Skodje and Truhlar's tunnelling factor for a parabolic barrier. A prefactor is one saddle's rate divided by exp(−barrier/kT), so it includes the zero-point energy, which the barrier leaves out. Every method's rate has r²SCAN's prefactor, in which any other mode within 15 cm⁻¹ of zero counts as 15. Two sites of a cell that give the same values, as where they lead to one form, count once. The methods share their sites, so they can agree on a difference that is only the sites' scatter, and the margin is only about one standard error of a difference. Against the RPA at the same structures, 36 barriers of defects with H were on average 12% lower in r²SCAN, and 7 to 8% in HSE06 and DD-PBE0, while HISS's scattered by 12%. For 24 of bare vacancies, the root mean square difference was 5% in HSE06 and DD-PBE0, 10% in r²SCAN and 14% in HISS. Converged again in cells eight times as large, in r²SCAN at the lower cutoff, 61 barriers moved by 0.10 eV (root mean square; 12% of their mean), and most where the defect rearranges the film widely. Nine more had saddles whose filled level lay over r²SCAN's conduction edge or within 0.3 eV of it, and at least four of those ionised. Even with their electrons kept at the defect, the nine fell by 25% on average (17% in HSE06 at those structures), and two by over 75%. We found no measured barrier or rate that is known to be this defect's, so these values are unchecked. Models of films' anneals and transistors' drift that were built on like calculations have missed their tests against measurements."], "members": [{"member": "In:Ga:Zn = 3:1:1, cooled at 10 K/ps", "note": "Over 8 of 8 sites, with a standard error of about 0.48.", "r²SCAN": 8.7, "HSE06": 8.4, "DD-PBE0": 8.4, "HISS": 7.5, "HSE06, relaxed": 8.4}, {"member": "In:Ga:Zn = 3:2:1, cooled at 10 K/ps", "note": "Over 8 of 8 sites, with a standard error of about 0.47.", "r²SCAN": 8.3, "HSE06": 8.4, "DD-PBE0": 8.3, "HISS": 7.7, "HSE06, relaxed": 8.3}], "agreement": {"margin": 0.68, "all methods": {"on_each_member's_sign": {"agree": 2, "disagree": 0}, "on_each_pair's_order": {"agree": 0, "disagree": 0, "too_close_to_tell": 1}}, "HSE06 against r²SCAN": {"on_each_member's_sign": {"agree": 2, "disagree": 0}, "on_each_pair's_order": {"agree": 0, "disagree": 0, "too_close_to_tell": 1}, "mean_difference": -0.1, "mean_absolute_difference_as_percent_of_the_mean_size": 2.4, "mean_absolute_difference_in_changes_between_members_as_percent_of_their_mean_size": null}, "DD-PBE0 against r²SCAN": {"on_each_member's_sign": {"agree": 2, "disagree": 0}, "on_each_pair's_order": {"agree": 0, "disagree": 0, "too_close_to_tell": 1}, "mean_difference": -0.15, "mean_absolute_difference_as_percent_of_the_mean_size": 1.8, "mean_absolute_difference_in_changes_between_members_as_percent_of_their_mean_size": null}, "HISS against r²SCAN": {"on_each_member's_sign": {"agree": 2, "disagree": 0}, "on_each_pair's_order": {"agree": 0, "disagree": 0, "too_close_to_tell": 1}, "mean_difference": -0.9, "mean_absolute_difference_as_percent_of_the_mean_size": 10.6, "mean_absolute_difference_in_changes_between_members_as_percent_of_their_mean_size": null}, "HSE06, relaxed against r²SCAN": {"on_each_member's_sign": {"agree": 2, "disagree": 0}, "on_each_pair's_order": {"agree": 0, "disagree": 0, "too_close_to_tell": 1}, "mean_difference": -0.15, "mean_absolute_difference_as_percent_of_the_mean_size": 1.8, "mean_absolute_difference_in_changes_between_members_as_percent_of_their_mean_size": null}}}, {"quantity": "the mean over sites of the barrier of the lowest hop found at charge 0 (H₂ moves to another place), in eV", "methods_and_checks": ["Plane-wave PAW DFT, in periodic amorphous cells of about 72 metal atoms that a learned potential quenched and r²SCAN relaxed. r²SCAN found the structures, and the hybrids are single points there. DD-PBE0 has 1/ε∞ of exact exchange, and HISS is a double range-separated hybrid. \"HSE06, relaxed\" is no single point, but has each structure converged again in HSE06. At each charge DFT relaxed starting structures about the site, and for a full shell that stayed there a learned potential proposed more. The lowest form at the site was taken, which needn't be the lowest in the cell. Where hops were searched, it then settled, step by step, into any lower minimum that it reaches with its electrons kept, either over less than 0.2 eV or, if that minimum is no hop away, by a way no higher than its lowest hop. Values are for the settled form unless they say otherwise. Only intact H₂ was searched, and a split pair may lie lower. Its turning is treated as a harmonic vibration, which is crude in a wide void. A hop moves an O or H by over 1.5 Å to another site, or changes what an H is bonded to. It keeps any trapped electrons at every minimum and saddle on its way, and in r²SCAN has a barrier back of at least 0.15 eV. Its barrier is r²SCAN's highest saddle over the start, with no zero-point energy or correction for images. Where it has several, those within 0.1 eV of that one were tested too, and some lower ones, as where its prefactor is large. Its rate adds the waiting time over any of them that lengthens the wait by a quarter or more in some method. An untested one may still be the slowest. A rate is along that one way, and counts no time in any minimum but the start. A hop's end may fall further. A single hop may be undone, so these aren't the activation energies of diffusion. A hop is a site's lowest of its sort in r²SCAN, even where the defect would sooner ionise. A site has no value where none of that sort was converged, and may have none where its search suggests a lower one, so those that have one needn't be typical. Nor has it one in a method in which the hop is shallow, with a filled level at its start or a counted saddle over the conduction edge or within 0.3 eV of it. Two sites of a cell that give the same values, as where they lead to one form, count once. The methods share their sites, so they can agree on a difference that is only the sites' scatter, and the margin is only about one standard error of a difference. Against the RPA at the same structures, 36 barriers of defects with H were on average 12% lower in r²SCAN, and 7 to 8% in HSE06 and DD-PBE0, while HISS's scattered by 12%. For 24 of bare vacancies, the root mean square difference was 5% in HSE06 and DD-PBE0, 10% in r²SCAN and 14% in HISS. Converged again in cells eight times as large, in r²SCAN at the lower cutoff, 61 barriers moved by 0.10 eV (root mean square; 12% of their mean), and most where the defect rearranges the film widely. Nine more had saddles whose filled level lay over r²SCAN's conduction edge or within 0.3 eV of it, and at least four of those ionised. Even with their electrons kept at the defect, the nine fell by 25% on average (17% in HSE06 at those structures), and two by over 75%. We found no measured barrier or rate that is known to be this defect's, so these values are unchecked. Models of films' anneals and transistors' drift that were built on like calculations have missed their tests against measurements."], "members": [{"member": "In:Ga:Zn = 3:1:1, cooled at 10 K/ps", "note": "Over 7 of 8 sites, with a standard error of about 0.21.", "r²SCAN": 1.05, "HSE06": 1.01, "DD-PBE0": 1.0, "HISS": 0.98, "HSE06, relaxed": 1.01}, {"member": "In:Ga:Zn = 3:2:1, cooled at 10 K/ps", "note": "Over 7 of 8 sites, with a standard error of about 0.16.", "r²SCAN": 0.94, "HSE06": 0.91, "DD-PBE0": 0.91, "HISS": 0.91, "HSE06, relaxed": 0.91}], "agreement": {"margin": 0.3, "all methods": {"on_each_member's_sign": {"agree": 2, "disagree": 0}, "on_each_pair's_order": {"agree": 0, "disagree": 0, "too_close_to_tell": 1}}, "HSE06 against r²SCAN": {"on_each_member's_sign": {"agree": 2, "disagree": 0}, "on_each_pair's_order": {"agree": 0, "disagree": 0, "too_close_to_tell": 1}, "mean_difference": -0.035, "mean_absolute_difference_as_percent_of_the_mean_size": 3.5, "mean_absolute_difference_in_changes_between_members_as_percent_of_their_mean_size": null}, "DD-PBE0 against r²SCAN": {"on_each_member's_sign": {"agree": 2, "disagree": 0}, "on_each_pair's_order": {"agree": 0, "disagree": 0, "too_close_to_tell": 1}, "mean_difference": -0.04, "mean_absolute_difference_as_percent_of_the_mean_size": 4.0, "mean_absolute_difference_in_changes_between_members_as_percent_of_their_mean_size": null}, "HISS against r²SCAN": {"on_each_member's_sign": {"agree": 2, "disagree": 0}, "on_each_pair's_order": {"agree": 0, "disagree": 0, "too_close_to_tell": 1}, "mean_difference": -0.05, "mean_absolute_difference_as_percent_of_the_mean_size": 5.0, "mean_absolute_difference_in_changes_between_members_as_percent_of_their_mean_size": null}, "HSE06, relaxed against r²SCAN": {"on_each_member's_sign": {"agree": 2, "disagree": 0}, "on_each_pair's_order": {"agree": 0, "disagree": 0, "too_close_to_tell": 1}, "mean_difference": -0.035, "mean_absolute_difference_as_percent_of_the_mean_size": 3.5, "mean_absolute_difference_in_changes_between_members_as_percent_of_their_mean_size": null}}}, {"quantity": "the mean over sites of log10 of the rate per second of the lowest hop found at charge 0 (H₂ moves to another place), at 400 °C", "methods_and_checks": ["Plane-wave PAW DFT, in periodic amorphous cells of about 72 metal atoms that a learned potential quenched and r²SCAN relaxed. r²SCAN found the structures, and the hybrids are single points there. DD-PBE0 has 1/ε∞ of exact exchange, and HISS is a double range-separated hybrid. \"HSE06, relaxed\" is no single point, but has each structure converged again in HSE06. At each charge DFT relaxed starting structures about the site, and for a full shell that stayed there a learned potential proposed more. The lowest form at the site was taken, which needn't be the lowest in the cell. Where hops were searched, it then settled, step by step, into any lower minimum that it reaches with its electrons kept, either over less than 0.2 eV or, if that minimum is no hop away, by a way no higher than its lowest hop. Values are for the settled form unless they say otherwise. Only intact H₂ was searched, and a split pair may lie lower. Its turning is treated as a harmonic vibration, which is crude in a wide void. A hop moves an O or H by over 1.5 Å to another site, or changes what an H is bonded to. It keeps any trapped electrons at every minimum and saddle on its way, and in r²SCAN has a barrier back of at least 0.15 eV. Its barrier is r²SCAN's highest saddle over the start, with no zero-point energy or correction for images. Where it has several, those within 0.1 eV of that one were tested too, and some lower ones, as where its prefactor is large. Its rate adds the waiting time over any of them that lengthens the wait by a quarter or more in some method. An untested one may still be the slowest. A rate is along that one way, and counts no time in any minimum but the start. A hop's end may fall further. A single hop may be undone, so these aren't the activation energies of diffusion. A hop is a site's lowest of its sort in r²SCAN, even where the defect would sooner ionise. A site has no value where none of that sort was converged, and may have none where its search suggests a lower one, so those that have one needn't be typical. Nor has it one in a method in which the hop is shallow, with a filled level at its start or a counted saddle over the conduction edge or within 0.3 eV of it. Rates are from harmonic transition-state theory with quantum modes and no thermal expansion, times Skodje and Truhlar's tunnelling factor for a parabolic barrier. A prefactor is one saddle's rate divided by exp(−barrier/kT), so it includes the zero-point energy, which the barrier leaves out. Every method's rate has r²SCAN's prefactor, in which any other mode within 15 cm⁻¹ of zero counts as 15. Two sites of a cell that give the same values, as where they lead to one form, count once. The methods share their sites, so they can agree on a difference that is only the sites' scatter, and the margin is only about one standard error of a difference. Against the RPA at the same structures, 36 barriers of defects with H were on average 12% lower in r²SCAN, and 7 to 8% in HSE06 and DD-PBE0, while HISS's scattered by 12%. For 24 of bare vacancies, the root mean square difference was 5% in HSE06 and DD-PBE0, 10% in r²SCAN and 14% in HISS. Converged again in cells eight times as large, in r²SCAN at the lower cutoff, 61 barriers moved by 0.10 eV (root mean square; 12% of their mean), and most where the defect rearranges the film widely. Nine more had saddles whose filled level lay over r²SCAN's conduction edge or within 0.3 eV of it, and at least four of those ionised. Even with their electrons kept at the defect, the nine fell by 25% on average (17% in HSE06 at those structures), and two by over 75%. We found no measured barrier or rate that is known to be this defect's, so these values are unchecked. Models of films' anneals and transistors' drift that were built on like calculations have missed their tests against measurements."], "members": [{"member": "In:Ga:Zn = 3:1:1, cooled at 10 K/ps", "note": "Over 7 of 8 sites, with a standard error of about 1.90.", "r²SCAN": 4.1, "HSE06": 4.4, "DD-PBE0": 4.4, "HISS": 4.6, "HSE06, relaxed": 4.4}, {"member": "In:Ga:Zn = 3:2:1, cooled at 10 K/ps", "note": "Over 6 of 8 sites, with a standard error of about 1.67.", "r²SCAN": 5.0, "HSE06": 5.2, "DD-PBE0": 5.2, "HISS": 5.2, "HSE06, relaxed": 5.2}], "agreement": {"margin": 2.69, "all methods": {"on_each_member's_sign": {"agree": 2, "disagree": 0}, "on_each_pair's_order": {"agree": 0, "disagree": 0, "too_close_to_tell": 1}}, "HSE06 against r²SCAN": {"on_each_member's_sign": {"agree": 2, "disagree": 0}, "on_each_pair's_order": {"agree": 0, "disagree": 0, "too_close_to_tell": 1}, "mean_difference": 0.25, "mean_absolute_difference_as_percent_of_the_mean_size": 5.5, "mean_absolute_difference_in_changes_between_members_as_percent_of_their_mean_size": null}, "DD-PBE0 against r²SCAN": {"on_each_member's_sign": {"agree": 2, "disagree": 0}, "on_each_pair's_order": {"agree": 0, "disagree": 0, "too_close_to_tell": 1}, "mean_difference": 0.25, "mean_absolute_difference_as_percent_of_the_mean_size": 5.5, "mean_absolute_difference_in_changes_between_members_as_percent_of_their_mean_size": null}, "HISS against r²SCAN": {"on_each_member's_sign": {"agree": 2, "disagree": 0}, "on_each_pair's_order": {"agree": 0, "disagree": 0, "too_close_to_tell": 1}, "mean_difference": 0.35, "mean_absolute_difference_as_percent_of_the_mean_size": 7.7, "mean_absolute_difference_in_changes_between_members_as_percent_of_their_mean_size": null}, "HSE06, relaxed against r²SCAN": {"on_each_member's_sign": {"agree": 2, "disagree": 0}, "on_each_pair's_order": {"agree": 0, "disagree": 0, "too_close_to_tell": 1}, "mean_difference": 0.25, "mean_absolute_difference_as_percent_of_the_mean_size": 5.5, "mean_absolute_difference_in_changes_between_members_as_percent_of_their_mean_size": null}}}]}